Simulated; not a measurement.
{"property": "capture of carriers at a defect's level", "host": "monoclinic HfO₂", "formula": "HfO2", "space_group": "P2_1/c", "defect": "N on a site of O next to Si on a site of Hf", "symbol": "N_O–Si_Hf", "level": "(+2/+1)", "lies_on": "site 1 of O's 2 kinds (4 Hf at a mean 2.20 Å in the crystal)", "method": "Every value is calculated by DFT, and not measured, in our plane-wave PAW DFT code. Each is under its method's name: the screened hybrid HSE06; DD-r²SCAN, which is r²SCAN with a share of 1/ε∞ = 0.22 of unscreened exact exchange; the middle-range hybrid HISS; or plain r²SCAN, whose gap is too narrow. The cell has 144 sites, on r²SCAN's lattice, with one mean-value k-point and smooth cutoffs centred on 510 eV (HSE06 and HISS) and 540 eV (DD-r²SCAN and r²SCAN). Each charge's start came from a search of many sites, shapes and spins in r²SCAN and HSE06, on an earlier build. HSE06 relaxed those starts. To find two states that a downhill path joins, one charge's structure is then given the other charge and relaxed. Each method relaxed both states at those spins, and followed each along the line through the minima, with closed shells kept unpolarised. Lower electronic states were searched for at both minima's structures, and not at the other points. The points take a looser SCF tolerance than the default, which moved a test's energy by under 0.2 meV. Where the carrier leaves its orbital on the defect, the difference of the two curves is extended as a straight line. Levels have Kumagai and Oba's correction (Phys. Rev. B 89, 195205), and count from that method's own band edges. The ions beyond the cell are added, as a second vibration that a point charge displaces, to the relaxation energies, Huang–Rhys factors, light, barriers and cross-sections. Cross-sections follow Alkauskas, Yan and Van de Walle (Phys. Rev. B 90, 075202), on each method's anharmonic curves. All take HSE06's electron–phonon coupling with the bands within 26 meV of the edge, uncorrected for the cell's charge, and a point charge's Sommerfeld factor at HSE06's harmonic mean mass. That analysis is by our own code. There is no spin–orbit coupling, dispersion term, vibrational entropy or narrowing of the gap by vibrations.", "lab_check": {"result": "This kind missed most of the marks that were set before it was compared with measurements. Only its levels passed. The figures are HSE06's, mostly for Si, Ge and GaN, and no gate oxide or silicon nitride was checked.", "levels": "Passed in HSE06 and DD-r²SCAN, and missed in the other two. 55 of 57 were found, and missed by 0.13 eV on average (10% of the gap), and by up to 0.67. DD-r²SCAN's missed by 0.13, HISS's by 0.18 and r²SCAN's by 0.28. Differences within a host missed by 0.14 eV, which is 90% of their mean size, though those over 0.2 eV had the right sign in 93% of pairs. The only three in oxides (Ga₂O₃ and ZnO) were all about 0.4 eV too shallow (34 to 71% of their depth). HSE06's gaps of GaN and AlN are 8% too narrow, and the other hybrids' 5 to 16% too wide. Oxides' gaps may be further off.", "relaxation_energies": "Missed. 20 were too large by 0.17 eV on average (53% of the measured mean), as an offset and not a factor, and the other hybrids' were larger still. In GaN about 0.07 eV of that comes from how the measured ones are defined. Changes within a host were good to 28%, and those over 0.1 eV had the right sign in 96% of pairs. Ten phonon energies were 37% too low, largely as they leave out the ions beyond the cell.", "light": "Missed. All 16 energies were too low, by 0.45 eV on average (17%; DD-r²SCAN's missed by 12% and HISS's by 11%) and by up to 1.3 in ZnO, though changes over 0.2 eV within a host all had the right sign. Ten widths in GaN were within 11% on average, but their order was unreliable.", "cross_sections": "Missed badly. 30 of 44 got a value. The 16 that release under three times their relaxation energy were off by a median factor of 10, and by up to 10⁵. The other 14 were off by a median factor of about 6,000, and by up to 10¹⁰ or more, nearly all too low, as were all 7 at attractive centres.", "barriers": "Missed. The cross-sections' own had a value for only 11, which missed by 0.02 eV on average, or as much as their size. Of the 16 classical barriers on the curves, 8 were under 0.1 eV, and the rest were 0.12 to 2.3 eV. So a high barrier or a small cross-section here doesn't show that the real capture is slow."}, "known_error": "A random sample, of 69 levels of 25 defects, was repeated in HSE06 in a cell about twice as large, at one k-point. In gaps over 2 eV the levels moved by 0.3% of the gap on average, the relaxation energies by 1.5% of their mean and the barriers by 5% of theirs. In narrower gaps those were 1.3%, 7% and 27%, the last mostly in a few cases. Cross-sections typically moved under twofold, but at worst by over 10⁵ (in Ge). By the later, fuller set of those repeats, about one in nine distances between the minima, and one in seven Huang–Rhys factors, moved by 10% or more. Searching 26 crossings in all coordinates changed their barriers by about 20% of their mean, and lowered 5 by over 0.1 eV. In a small cell, VASP's HSE06 repeated 172 sums of the two relaxation energies to 0.3% of their mean in the wider gaps, and to 0.5% in the narrower. In one more it ended in another electronic state, and was 55% higher. A barrier that rests on an extended curve is rough. Searching 61 defects again, with three times the random moves, found a lower state at 7 of their 183 stable charges (4%).", "definitions": "Q is the mass-weighted distance along the straight line from the higher charge's minimum (x = 0) to the lower's (x = 1). A charge's relaxation energy is its energy at the other's structure above its own minimum. Its phonon energy is from the cell's curvature along Q about that minimum, and its Huang–Rhys factor counts the phonons in its relaxation. A barrier on the curves is the least classical energy at which the two states meet, with the carrier at its band's edge. Tunnelling or a crossing off the line can make a real activation energy far lower, and a repulsive centre's field adds to it. Marcus's is (released − λ)²/4λ, for the mean relaxation energy λ, where the two are within twofold. A capture is inverted if it releases more than the final charge's relaxation energy. Light's energies are vertical ones, between the level and that band's edge. They're given where they lie in the gap and both charges keep the carrier on the defect, and don't show that it glows. A width is at half height, for a Gaussian. It takes one vibration along the line for all those in the cell, and so is narrower than they would give wherever soft and stiff ones both take part. A cross-section is for direct capture by many phonons alone, into one final structure, and is the coefficient over √(3kT/m), with the density-of-states mass. It leaves out capture through excited or hydrogen-like states, other vibrations, Auger capture and light, so a real one can be far larger. The carrier is taken to be in its band, though many oxides trap holes by themselves. A host's atom between the sites, with an empty site beside it, has sometimes just swung aside by about 1 Å, with its bonds whole. A small v is a vacancy.", "notes_with_values_in_HSE06_unless_they_name_another_method": ["In this host HSE06 traps a hole with no defect, about 0.11 eV from its band's edge. So a defect binds one only by as much as its level is deeper than that.", "Some of these results are doubtful; see the notes after them."], "band_gap_eV": {"HSE06": 5.72, "DD-r²SCAN": 6.58, "HISS": 6.58, "r²SCAN": 4.59}, "level_above_valence_band_eV": {"HSE06": 1.84, "DD-r²SCAN": 2.32, "HISS": 2.42, "r²SCAN": 1.08}, "distance_between_the_minima_u½Å": {"HSE06": 3.15, "DD-r²SCAN": 3.1, "HISS": 3.11, "r²SCAN": 3.05}, "longest_move_of_an_atom_Å": {"HSE06": 0.16, "DD-r²SCAN": 0.16, "HISS": 0.16, "r²SCAN": 0.15}, "part_of_each_relaxation_energy_from_ions_beyond_the_cell_eV": 0.28, "states": [{"charge": 2, "net_spin_μB": 1, "structure_in_HSE06": "One Si lies 0.66 Å from a 7-fold site of Hf, with 3 O at 1.63 to 1.64 Å and 1 N at 1.82 Å. One N lies between the sites, with 1 O at 1.36 Å, 1 Si at 1.82 Å and 2 Hf at 2.50 to 2.91 Å. A 4-fold site of O is empty, 2.62 Å from the Si and 1.25 Å from the N. Those two atoms are 1.82 Å apart.", "relaxation_is_a_rough_one_from_an_extended_curve_in": "r²SCAN", "relaxation_energy_eV": {"HSE06": 1.39, "DD-r²SCAN": 1.43, "HISS": 1.49, "r²SCAN": 1.26}, "phonon_energy_meV": {"HSE06": 31, "DD-r²SCAN": 32, "HISS": 33, "r²SCAN": 31}, "Huang_Rhys_factor": {"HSE06": 39.0, "DD-r²SCAN": 39.0, "HISS": 40.0, "r²SCAN": 35.0}}, {"charge": 1, "net_spin_μB": 0, "structure_in_HSE06": "One Si lies 0.59 Å from a 7-fold site of Hf, with 3 O at 1.63 to 1.68 Å and 1 N at 1.75 Å. One N lies between the sites, with 1 O at 1.51 Å, 1 Si at 1.75 Å and 2 Hf at 2.31 to 2.80 Å. A 4-fold site of O is empty, 2.48 Å from the Si and 1.17 Å from the N. Those two atoms are 1.75 Å apart.", "relaxation_energy_eV": {"HSE06": 1.4, "DD-r²SCAN": 1.43, "HISS": 1.48, "r²SCAN": 1.32}, "phonon_energy_meV": {"HSE06": 31, "DD-r²SCAN": 32, "HISS": 33, "r²SCAN": 31}, "Huang_Rhys_factor": {"HSE06": 39.0, "DD-r²SCAN": 39.0, "HISS": 40.0, "r²SCAN": 37.0}}], "electron_capture": {"reaction": "N_O–Si_Hf(+2) + e⁻ → N_O–Si_Hf(+1)", "centre": "attractive", "energy_released_eV": {"HSE06": 3.88, "DD-r²SCAN": 4.26, "HISS": 4.15, "r²SCAN": 3.51}, "Marcus's_barrier_eV": {"HSE06": 1.11, "DD-r²SCAN": 1.39, "HISS": 1.21, "r²SCAN": 0.96}, "emitted_light_eV": {"HSE06": 2.48, "DD-r²SCAN": 2.82, "HISS": 2.68, "r²SCAN": 2.19}, "its_width_at_0_K_eV": {"HSE06": 0.56, "DD-r²SCAN": 0.57, "HISS": 0.58, "r²SCAN": 0.55}, "absorbed_light_that_frees_the_carrier_eV": {"HSE06": 5.27, "DD-r²SCAN": 5.69, "HISS": 5.64}, "doubts_on_the_cross_section": "An attractive centre often captures much faster through its hydrogen-like states.", "direct_multiphonon_cross_section_at_300_K_cm²": {"HSE06": "under 1e-24", "DD-r²SCAN": "under 1e-24", "HISS": "under 1e-24", "r²SCAN": 3.2e-24}, "in_HSE06": {"coupling_eV_per_u½Å": 0.0055, "coupling_taken_at": "N_O–Si_Hf(+1)", "Sommerfeld_factor_at_300_K": 21.0}}, "hole_capture": {"reaction": "N_O–Si_Hf(+1) + h⁺ → N_O–Si_Hf(+2)", "centre": "repulsive", "energy_released_eV": {"HSE06": 1.84, "DD-r²SCAN": 2.32, "HISS": 2.42, "r²SCAN": 1.08}, "barrier_rests_on_an_extended_curve_in": "r²SCAN", "barrier_on_the_curves_eV": {"HSE06": 0.04, "r²SCAN": 0.01}, "Marcus's_barrier_eV": {"HSE06": 0.04, "DD-r²SCAN": 0.14, "HISS": 0.15, "r²SCAN": 0.01}, "emitted_light_eV": {"HSE06": 0.45, "DD-r²SCAN": 0.89, "HISS": 0.93}, "its_width_at_0_K_eV": {"DD-r²SCAN": 0.57, "HISS": 0.58}, "absorbed_light_that_frees_the_carrier_eV": {"HSE06": 3.24, "DD-r²SCAN": 3.76, "HISS": 3.9, "r²SCAN": 2.4}, "direct_multiphonon_cross_section_at_300_K_cm²": {"HSE06": 2.4e-18, "DD-r²SCAN": 1.3e-19, "HISS": 1.1e-19, "r²SCAN": 4.8e-18}, "its_range_among_the_hybrids_in_decades": 1.3, "in_HSE06": {"coupling_eV_per_u½Å": 0.012, "coupling_taken_at": "N_O–Si_Hf(+2)", "Sommerfeld_factor_at_300_K": 0.0014, "coefficient_at_300_K_cm³_per_s": 1.6e-11, "cross_section_cm²": {"150 K": 2.5e-19, "450 K": 7e-18}, "its_activation_energy_near_300_K_eV": 0.08}}, "agreement_between_methods": {"the_level_lies": {"in the gap's lower half": "HSE06, DD-r²SCAN, HISS and r²SCAN"}, "the_lower_barrier_on_the_curves_is": {"the hole's": "HSE06, DD-r²SCAN, HISS and r²SCAN"}, "the_electron's_capture_is": {"inverted": "HSE06, DD-r²SCAN, HISS and r²SCAN"}, "the_hole's_capture_is": {"inverted": "HSE06, DD-r²SCAN and HISS", "not inverted": "r²SCAN"}, "range_of_λ_among_the_hybrids_as_percent_of_its_mean": 6}, "atoms_in_HSE06": {"orbital_that_takes_the_carrier": "By Löwdin's projections at x = 0.5 and one k-point, which can make like atoms differ, it has 67% on N1 (mostly p) and 14% on O1 (mostly p), and 1% on the half of the atoms that is furthest from the defect.", "bonds_and_near_distances_that_change_most_Å_from_+2_to_+1": ["Hf3–N1 2.504 → 2.312", "Hf5–O1 2.456 → 2.303", "O1–N1 1.360 → 1.512", "Hf4–O1 2.369 → 2.267", "Hf1–N1 2.905 → 2.805", "Hf3–O10 2.020 → 2.097"], "columns": "atom | place at x = 0, in Å from the defect's middle | move to x = 1, in Å | moments at x = 0 and 1, in μB | Bader charges likewise", "nearest_atoms": ["Si1 | 0.84 0.72 0.93 | -0.03 -0.07 -0.14 | 0.04 0.00 | 3.25 3.25", "N1 | -0.44 0.23 -0.27 | 0.00 -0.06 -0.07 | 0.65 0.00 | -0.69 -1.23", "O1 | -0.92 1.35 -0.87 | -0.02 0.14 0.01 | 0.19 0.00 | -0.87 -0.98", "O2 | 1.95 -0.47 0.98 | 0.02 -0.03 -0.03 | 0.00 0.00 | -1.54 -1.54", "O3 | 1.39 2.01 0.08 | 0.03 -0.02 -0.04 | 0.01 0.00 | -1.54 -1.54", "O4 | 0.97 1.16 2.50 | -0.06 -0.03 -0.11 | 0.00 0.00 | -1.54 -1.53", "Hf1 | -2.05 -2.10 0.40 | 0.03 0.07 0.00 | 0.01 0.00 | 2.76 2.76", "Hf2 | 0.77 -2.60 -1.92 | 0.00 0.02 0.00 | 0.00 0.00 | 2.73 2.72", "O5 | -2.60 -1.43 -1.52 | -0.01 0.01 -0.01 | 0.00 0.00 | -1.37 -1.37", "Hf3 | -1.65 0.06 -2.45 | 0.07 0.04 0.11 | 0.01 0.00 | 2.74 2.74", "O8 | -1.38 1.74 1.80 | -0.11 0.03 0.06 | 0.01 0.00 | -1.38 -1.37", "O9 | -0.91 -1.13 1.95 | -0.05 -0.02 0.06 | 0.03 0.00 | -1.37 -1.37", "Hf4 | 0.72 2.73 -1.88 | -0.03 -0.04 0.00 | 0.01 0.00 | 2.78 2.79", "Hf5 | -2.02 3.14 0.40 | 0.02 -0.04 -0.01 | 0.01 0.00 | 2.76 2.77", "O10 | -2.32 -0.58 -4.25 | 0.03 0.01 0.05 | 0.00 0.00 | -1.35 -1.36"]}, "curves_in_HSE06": {"columns": "x | Q in u½Å | the cell's energy in eV above its own minimum, of N_O–Si_Hf(+2) | of N_O–Si_Hf(+1). Brackets mark a point that the curve leaves out, as one charge's electrons are changing their state there or before it, and a dash one that wasn't obtained.", "points": ["-1.46 | -4.60 | 2.599 | 6.473", "-0.71 | -2.24 | 0.605 | 3.231", "-0.35 | -1.10 | 0.145 | 2.027", "0.00 | 0.00 | 0.000 | 1.119", "0.25 | 0.79 | 0.072 | 0.632", "0.50 | 1.58 | 0.283 | 0.283", "0.75 | 2.36 | 0.629 | 0.071", "1.00 | 3.15 | 1.102 | 0.000", "1.35 | 4.26 | 1.948 | 0.143", "1.72 | 5.42 | (2.628) | 0.604", "2.09 | 6.58 | – | 1.404", "2.48 | 7.80 | – | 2.602"]}, "host_crystal": {"primitive_cell_Å": ["5.1136 0.0000 -0.0068", "0.0000 5.1816 0.0000", "-0.8647 0.0000 5.2237"], "supercell_matrix": [[-1, 2, -1], [1, 2, 1], [2, -1, -1]], "nearest_image_Å": 12.4, "means_over_directions_in_r²SCAN": {"optical_permittivity": 4.55, "static_permittivity": 17.6, "mean_longitudinal_optical_phonon_meV": 83}, "masses_of_one_band_and_valley_in_HSE06": {"electron": {"density_of_states": 1.6, "harmonic_mean": 1.3}, "hole": {"density_of_states": 3.1, "harmonic_mean": 2.7}}}, "notes_on_the_results": {"notes_with_values_in_HSE06_unless_they_name_another_method": ["This N_O–Si_Hf(+2) lies 0.36 eV above the lowest that was found at that charge, which lies on site 2 of O's 2 kinds (3 Hf at a mean 2.08 Å in the crystal). The level between the two charges' lowest states, which needs a change of site, is at 2.20 eV from the valence band's edge.", "In N_O–Si_Hf(+2), N has left its site.", "In N_O–Si_Hf(+1), N has left its site.", "N_O–Si_Hf(+1) is never the lowest charge (a negative U), by at least 0.02 eV: +2 and -1 are equal at 2.19 eV from the valence band's edge, though their lowest states and its own aren't all on one kind of site."]}, "run_times": ["HSE06 relaxation and search for lower electronic states in our DFT code, 4 runs (144 atoms): 32 to 37 s each on one H100.", "HSE06 in our DFT code: both charges' relaxations, the points of both curves, and the searches for lower electronic states (144 atoms): 259 s on one H100.", "HSE06 relaxation of the perfect supercell, and band edges in the primitive cell, in our DFT code (144 atoms): 19 s on one H200.", "HSE06 electron–phonon couplings with the band edges in our DFT code (144 atoms): 157 s on one H100.", "DD-r²SCAN in our DFT code: both charges' relaxations, the points of both curves, and the searches for lower electronic states (144 atoms): 262 s on one H100.", "DD-r²SCAN relaxation of the perfect supercell, and band edges in the primitive cell, in our DFT code (144 atoms): 17 s on one H200.", "HISS in our DFT code: both charges' relaxations, the points of both curves, and the searches for lower electronic states (144 atoms): 293 s on one H100.", "HISS relaxation of the perfect supercell, and band edges in the primitive cell, in our DFT code (144 atoms): 49 s on one H200.", "r²SCAN in our DFT code: both charges' relaxations, the points of both curves, and the searches for lower electronic states (144 atoms): 1,154 s on 32 vCPUs (AMD EPYC 9755).", "r²SCAN relaxation of the perfect supercell, and band edges in the primitive cell, in our DFT code (144 atoms): 20 s on 32 vCPUs (AMD EPYC)."]}